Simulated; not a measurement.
{"formula": "C11H19N3O6", "space_group": "P-1", "property": "spin–orbit splittings at the band edges", "method": {"name": "r²SCAN with spin–orbit coupling", "program": "dft", "known_error": "In our tests on 11 semiconductors with no atom heavier than tellurium, r²SCAN's split-off energies were typically 5% under the measured ones (in Carrier and Wei, arXiv:cond-mat/0403409), while its gaps are usually too narrow, and its spin splittings have had only one test against measurement (Sakano et al., arXiv:1205.3005)."}, "notes": ["The bands, and so the gap, were made self-consistent with spin–orbit coupling, with no atom moved.", "The crystal has an inversion, which with time reversal keeps every level twofold, so no band's spins are split.", "Coordinates of k are in the reciprocal axes of the conventional cell.", "The remaining notes are on the crystal's structure and ground state.", "In a crystal of molecules, the gap in r²SCAN+rVV10 was typically 35 to 45% narrower than by G₀W₀ in our tests."], "values": {"r²SCAN_gap_without_the_coupling_eV": 3.45, "r²SCAN_gap_with_the_coupling_eV": 3.45, "valence_top_at": "zone-boundary point k = (0, 0.5, 0.5)", "conduction_bottom_at": "near k = (0.21, 0.25, 0.33)", "valence_spin_splitting_meV": 0, "valence_spin_splitting_coefficient_α_eV_Å": 0, "conduction_spin_splitting_meV": 0, "conduction_spin_splitting_coefficient_α_eV_Å": 0}, "structure": {"cell": {"a": 6.95, "b": 9.78, "c": 11.193, "alpha": 63.41, "beta": 77.47, "gamma": 71.13}, "sites": [["C", "2i", 0.0052, 0.2654, 0.2245], ["C", "2i", 0.0176, 0.707, 0.2015], ["C", "2i", 0.0928, 0.1803, 0.3462], ["C", "2i", 0.1348, 0.2778, 0.108], ["C", "2i", 0.2023, 0.5804, 0.1853], ["C", "2i", 0.2179, 0.6498, 0.7839], ["C", "2i", 0.2406, 0.8468, 0.2161], ["C", "2i", 0.302, 0.1146, 0.3463], ["C", "2i", 0.3534, 0.9385, 0.781], ["C", "2i", 0.4183, 0.1351, 0.224], ["C", "2i", 0.4263, 0.724, 0.1946], ["H", "2i", -0.0021, 0.1661, 0.4395], ["H", "2i", 0.0251, 0.1965, 0.8952], ["H", "2i", 0.0635, 0.1366, 0.7041], ["H", "2i", 0.0713, 0.3451, 0.0115], ["H", "2i", 0.1102, 0.3444, 0.7456], ["H", "2i", 0.101, 0.6871, 0.3792], ["H", "2i", 0.1749, 0.5312, 0.1225], ["H", "2i", 0.1937, 0.9457, 0.1216], ["H", "2i", 0.2185, 0.5934, 0.5796], ["H", "2i", 0.2451, 0.485, 0.2826], ["H", "2i", 0.2513, 0.458, 0.5315], ["H", "2i", 0.2742, 0.8902, 0.2815], ["H", "2i", 0.3455, 0.7381, 0.0222], ["H", "2i", 0.3729, 0.0481, 0.4398], ["H", "2i", 0.3777, 0.1873, 0.5751], ["H", "2i", 0.4516, 0.2201, 0.8643], ["H", "2i", 0.4792, 0.6305, 0.2898], ["H", "2i", 0.5057, 0.5602, 0.1081], ["H", "2i", 0.4904, 0.7053, 0.5392], ["O", "2i", 0.1569, 0.5587, 0.5303], ["O", "2i", 0.2528, 0.9157, 0.892], ["O", "2i", 0.2877, 0.5859, 0.8963], ["O", "2i", 0.2781, 0.024, 0.6685], ["O", "2i", 0.3197, 0.6424, 0.6776], ["O", "2i", 0.4218, 0.2842, 0.5437], ["N", "2i", 0.0657, 0.7759, 0.2822], ["N", "2i", 0.3354, 0.2148, 0.1064], ["N", "2i", 0.3778, 0.6499, 0.1183]], "relaxed_in": "r²SCAN+rVV10", "starting_structure": "a measured one from the Crystallography Open Database"}, "ground_state": {"method": "r²SCAN+rVV10", "program": "dft", "energy_above_hull_meV_per_atom": 133, "magnetic_order": "none"}, "notes_on_the_results": {"notes": ["Without the coupling, neither edge is a threefold level that lies clear of the other bands, so no split-off energy is given."]}, "run_times": {"this_property": ["r²SCAN single point, 2 runs (78 atoms): 22 s (18 k-points) and 48 s (72 k-points) on 16 vCPUs (Intel Xeon).", "r²SCAN single point with band energies, 3 runs (78 atoms, 18 k-points): from 15 s (bands at 15 k-points) to 58 s (bands at 104 k-points) on 16 vCPUs (Intel Xeon), summing to 1.9 min.", "r²SCAN+SOC single point with band energies (78 atoms, 18 k-points, with a search for the band edges over many further k-points): 1.8 min on 16 vCPUs (Intel Xeon).", "Together these used 78 vCPU-minutes."]}}